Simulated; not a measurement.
{"formula": "HfPd12In3", "space_group": "P4/mmm", "property": "orbital make-up of the electronic states", "method": {"name": "r²SCAN, with Löwdin's projections of the states", "program": "our DFT code", "known_error": "In our tests on 61 crystals, our DFT code and VASP agreed within 0.05 eV on a centre and 1 point on a share nine times in ten, but another choice of orbitals often changes a share by 10 to 60% of itself, and typically moves a centre by 0.1 eV, or by 0.3 for an early metal's d and 0.7 for a metal's p."}, "notes": ["Our DFT code projects the states on free atoms' orbitals, made orthogonal by Löwdin's method, and our own script averages over energy, so counts and shares are approximate.", "A shell's centre is the mean energy of the middle 80% of its filled states, over all its element's atoms, and its marks are the means around their 10% and 90% points. Its count includes its share of the bonds, so a formally empty shell has one too.", "Energies are from the Fermi level, and states are counted down to −12 eV, or −17 for Hf 5d, In 5s and In 5p. A shell may have gaps between its marks, so its centre is a mean and needn't be a level. Weight in a distant band can pull a mark far out, and the centre too.", "Densities of states are of both spins, and are converged to about 5%, except beside narrow peaks and in dips. Those at the Fermi level are averaged over about 0.1 eV, so beside a steep edge they take in its tail.", "The rest of the states lies in shells that aren't named, such as most elements' outer s, or in no orbital, as between the atoms. Most metals' empty p shells aren't projected on, so their neighbours' counts and shares take in part of that weight.", "These states are calculated without spin–orbit coupling, which would split Hf 5d and In 5p."], "values": {"filled_shells": {"Hf 5d": {"electrons_per_atom": 2.7, "centre_eV": -3.05, "lower_mark_eV": -4.9, "upper_mark_eV": -0.7}, "Pd 4d": {"electrons_per_atom": 9.3, "centre_eV": -2.58, "lower_mark_eV": -4.4, "upper_mark_eV": -0.8}, "In 5s": {"electrons_per_atom": 1.1, "centre_eV": -5.79, "lower_mark_eV": -7.7, "upper_mark_eV": -0.6}, "In 5p": {"electrons_per_atom": 1.9, "centre_eV": -3.6, "lower_mark_eV": -5.6, "upper_mark_eV": -1.1}}, "states_at_the_fermi_level_per_eV_per_atom": 0.56, "mean_states_per_eV_per_atom_in_ranges_from_the_fermi_level": {"−1.5 to 0 eV": 1.24, "−0.3 to 0 eV": 0.88, "0 to 0.3 eV": 0.33, "0 to 1.5 eV": 0.22}, "shares_at_the_fermi_level_percent": {"Pd 4d": 72, "In 5s": 5, "In 5p": 5, "Hf 5d": 4, "the rest": 13}, "states_at_the_fermi_level_per_eV_per_atom_of_its_element": {"Hf 5d": 0.38, "Pd 4d": 0.54, "In 5s": 0.16, "In 5p": 0.15}}, "structure": {"cell": {"a": 3.989, "c": 16.036}, "sites": [["Hf", "1a", 0, 0, 0], ["Pd", "1c", 0.5, 0.5, 0], ["Pd", "1d", 0.5, 0.5, 0.5], ["Pd", "2h", 0.5, 0.5, 0.2474], ["Pd", "4i", 0, 0.5, 0.1219], ["Pd", "4i", 0, 0.5, 0.3745], ["In", "1b", 0, 0, 0.5], ["In", "2g", 0, 0, 0.2511]], "relaxed_in": "r²SCAN", "starting_structure": "a calculated one from the Alexandria database"}, "ground_state": {"method": "r²SCAN", "program": "our DFT code", "energy_above_hull_meV_per_atom": 17, "magnetic_order": "none"}, "notes_on_the_results": {"notes": ["Within 1.5 eV of the Fermi level the density of states, per eV and atom and averaged over about 0.1 eV, is highest (2.33) at the lower end of that range. Within 1.5 eV of the Fermi level it is lowest (0.14) at +0.95 eV."]}, "run_times": {"this_property": ["Our DFT code, r²SCAN single point with density of states (16 atoms, 243 k-points, 1,156-point k-mesh for the density of states): 32 s on 16 vCPUs (AMD EPYC)."]}}